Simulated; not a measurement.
{"formula": "ScNiRuSn", "space_group": "F-43m", "property": "Mössbauer parameters", "of": {"nucleus": "99Ru"}, "method": {"name": "r²SCAN", "program": "dft", "known_error": "In our tests its isomer shifts missed 11 measured ones by 0.06 mm/s on average, of a range of 1.9."}, "notes": ["The parameters are for atoms at rest. Velocities are for the γ ray of 89.4 keV.", "The hyperfine field rests on the calculated magnetic order, leaves out its orbital and dipolar parts, which can be as large, and isn't given as a value. In our tests on two oxides, with parallel spins, it was 0.9 and 2.9 times the measured one.", "The isomer shift is against Ru metal, from the density at the nucleus by a straight line that is fitted to the measured shifts of 11 sites. Four of those are complex ions, which we calculated in salts of our own choice.", "The values leave out spin–orbit coupling.", "The remaining notes are on the crystal's structure and ground state.", "r²SCAN can give a metal moments that are too large, or that the real one lacks, and can choose the wrong order."], "structure": {"cell": {"a": 6.323}, "sites": [["Sc", "4a", 0, 0, 0], ["Ni", "4c", 0.25, 0.25, 0.25], ["Ru", "4d", 0.75, 0.75, 0.75], ["Sn", "4b", 0.5, 0.5, 0.5]], "relaxed_in": "r²SCAN", "starting_structure": "a calculated one from the Open Quantum Materials Database"}, "values": {"sites": {"Ru": {"isomer_shift_mm_per_s": -0.45, "quadrupole_coupling_mm_per_s": 0, "contact_hyperfine_field_T": null}}}, "ground_state": {"method": "r²SCAN", "program": "dft", "energy_above_hull_meV_per_atom": 47, "magnetic_order": "ferromagnetic"}, "notes_on_the_results": {"notes": ["At Ru the calculation gives a contact hyperfine field of +28.8 T, counted as positive along the crystal's net spin moment.", "By Löwdin's projections, Ru's d orbitals hold 7.68 electrons. These counts move charge from anions to cations, so they compare only between sites with like neighbours, and to about 0.03 electron."]}, "run_times": {"this_property": ["r²SCAN single point with electric field gradients (4 atoms, 25×25×25 k-mesh, spin-polarised): 72 s on 16 vCPUs (AMD EPYC).", "r²SCAN single point with electric field gradients (4 atoms, 18×18×18 k-mesh, spin-polarised): 94 s on 4 vCPUs (AMD EPYC).", "r²SCAN single point (4 atoms, 15×15×15 k-mesh, spin-polarised): 67 s on 4 vCPUs (AMD EPYC).", "Together these used 30 vCPU-minutes."]}}